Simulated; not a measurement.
{"formula": "Cr2P", "space_group": "Pnma", "property": "orbital make-up of the electronic states", "method": {"name": "r²SCAN, with Löwdin's projections of the states", "program": "our DFT code", "known_error": "In our tests on 61 crystals, our DFT code and VASP agreed within 0.05 eV on a centre and 1 point on a share nine times in ten, but another choice of orbitals often changes a share by 10 to 60% of itself, and typically moves a centre by 0.1 eV, or by 0.3 for an early metal's d and 0.7 for a metal's p."}, "notes": ["Our DFT code projects the states on free atoms' orbitals, made orthogonal by Löwdin's method, and our own script averages over energy, so counts and shares are approximate.", "A shell's centre is the mean energy of the middle 80% of its filled states, over all its element's atoms, and its marks are the means around their 10% and 90% points. Its count includes its share of the bonds, so a formally empty shell has one too.", "Energies are from the Fermi level, and states are counted down to −17 eV. A shell may have gaps between its marks, so its centre is a mean and needn't be a level. Weight in a distant band can pull a mark far out, and the centre too.", "Densities of states are of both spins, and are converged to about 5%, except beside narrow peaks and in dips. Those at the Fermi level are averaged over about 0.1 eV, so beside a steep edge they take in its tail.", "The rest of the states lies in shells that aren't named, such as most elements' outer s, or in no orbital, as between the atoms. Most metals' empty p shells aren't projected on, so their neighbours' counts and shares take in part of that weight.", "The remaining notes are on the crystal's structure and ground state.", "r²SCAN puts the magnetic metals Cr, Fe and Co too low in energy beside many of their compounds, so one that has been made can seem unstable, most of all where that element is among its competing phases.", "A non-collinear magnetic order, of which none was calculated, may be lower.", "r²SCAN can give a metal moments that are too large, or that the real one lacks, and can choose the wrong order.", "r²SCAN's large moments on Cr made several metals' volumes over 5% too large in our tests."], "caution": "The crystal's structure or ground state is in some doubt; see the notes after the results.", "values": {"filled_shells": {"Cr 3d": {"electrons_per_atom": 5.2, "centre_eV": -2.33, "lower_mark_eV": -5.5, "upper_mark_eV": -0.6}, "P 3p": {"electrons_per_atom": 3.8, "centre_eV": -5.02, "lower_mark_eV": -6.8, "upper_mark_eV": -2.4}}, "states_at_the_fermi_level_per_eV_per_atom": 0.65, "mean_states_per_eV_per_atom_in_ranges_from_the_fermi_level": {"−1.5 to 0 eV": 0.8, "−0.3 to 0 eV": 0.65, "0 to 0.3 eV": 0.61, "0 to 1.5 eV": 0.77}, "shares_at_the_fermi_level_percent": {"Cr 3d": 83, "P 3p": 9, "the rest": 8}, "states_at_the_fermi_level_per_eV_per_atom_of_its_element": {"Cr 3d": 0.82, "P 3p": 0.17}}, "structure": {"cell": {"a": 6.04, "b": 3.586, "c": 7.085}, "sites": [["Cr", "4c", 0.0309, 0.25, 0.1652], ["Cr", "4c", 0.1403, 0.25, 0.5526], ["P", "4c", 0.2574, 0.25, 0.8606]], "relaxed_in": "r²SCAN", "starting_structure": "a calculated one from the Open Quantum Materials Database"}, "ground_state": {"method": "r²SCAN", "program": "our DFT code", "energy_above_hull_meV_per_atom": 22, "magnetic_order": "antiferromagnetic"}, "notes_on_the_results": {"notes": ["Within 1.5 eV of the Fermi level the density of states, per eV and atom and averaged over about 0.1 eV, is highest (1.22) at the lower end of that range. Within 1.5 eV of the Fermi level it is lowest (0.55) at +0.25 eV.", "The remaining notes are on the crystal's structure and ground state.", "The crystal lies 22 meV per atom above another structure of this formula, one from the Materials Project in space group P-62m.", "In its magnetic order, a distortion strains the crystal by up to 1.3% and shifts atoms by up to 0.06 Å, which is averaged out in the structure that is given."]}, "run_times": {"this_property": ["Our DFT code, r²SCAN single point with density of states (24 atoms, 160 k-points, 1,008-point k-mesh for the density of states, spin-polarised): 3.6 min on 16 vCPUs (Intel Xeon)."]}}